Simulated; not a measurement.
{"material": "amorphous Al₀.₆Ga₀.₄O₁.₅ on 4H-SiC", "family": "amorphous insulators on GaN and silicon carbide", "design": {"channel": "4H-SiC", "host": "Al", "guest": "Ga", "share": 0.4, "nitrogen": 0}, "what": "one periodic stack of amorphous Al₀.₆Ga₀.₄O₁.₅ and 4H-SiC(0001), with two interfaces", "formula": "Al28Ga18C120H24O81Si120", "method": "Quenched from the melt with the learned potential PET-MAD, and partly relaxed in r²SCAN with the channel's inner planes held. The barriers use this stack's line-up, HSE06 edges for the channel, and dielectric-dependent PBE0 edges for the vibrating glass. The channel is two mirrored halves, whose backs are capped with hydrogen and face each other across a gap.", "check_against_measurements": {"summary": "Barriers for holes were compared with 18 photoemission values from three groups, mostly of simple oxides on GaN. A change of insulator within one group's values was 0.63 eV off, against 1.03 eV for predicting no change, but among the metal oxides alone it was hardly better than predicting no change. Barriers for electrons failed the same check (1.6 eV off, no better than no change), and oxynitrides, the interface's own dipole and the other properties are unchecked.", "properties": {"barrier for holes": {"bar": "missed, with an error in a change of 0.63 eV, where 0.5 was allowed and predicting no change gives 1.03", "least_change_taken_as_resolved": "0.65 eV"}}, "failed": {"barrier for electrons": "an error in a change of 1.63 eV, against a bar of 0.50 and 1.60 for predicting no change"}}, "known_limit": "Against 12 measured cases on GaN and SiC, ten of this method's conduction edges were within about 0.8 eV, as often high as low. MgO's was about 3 eV too low, and that of an oxide of Al and Ti 1.5 eV too high. So a change in the barrier for electrons between insulators was no better than predicting none.", "caveats": ["By our own rule, a cell is partly crystallised if its cations' strongest Bragg peak is over half a perfect crystal's. Glassy ones have 0.15 to 0.4 of it, and some lie between.", "The hybrid's gaps of these glasses can miss those of real films by about 2 eV either way. Silica's is 9.9 eV against a measured 8.9 (Afanas'ev and Stesmans, 2000), and MgO's barriers on GaN are 2.3 eV for holes and 0.1 for electrons, against a measured 1.2 and 2.8 (Supardan and colleagues, 2019)."], "against_photoemission": "This very pair wasn't compared. In the check's Al₂O₃ on 4H-SiC, the insulator's conduction edge over the channel's valence edge is 0.82 eV below one group's measured value, and the barrier for holes is 0.71 eV above one group's measured value. This design may miss by another amount.", "quench_ps": 13.8, "partly_crystallised": false, "strongest_bragg_peak_of_the_cations": 0.296, "barriers_ev": {"electrons": -0.477, "holes": 3.425}, "r2scan_gap_at_one_k_point_ev": 1.196, "largest_force_left_ev_angstrom": 0.073, "structure_from_learned_potential": {"lattice_angstrom": [[9.228, 5.328, 0.0], [-9.228, 5.328, 0.0], [0.0, 0.0, 46.71]], "sites_fractional": [["Si", 0.9961, 0.5017, 0.5862], ["Si", 0.1663, 0.835, 0.5882], ["Si", 0.0014, 0.0072, 0.5872], ["Si", 0.17, 0.3383, 0.5864], ["Si", 0.3285, 0.6663, 0.5863], ["Si", 0.3337, 0.1693, 0.5877], ["Si", 0.4984, 0.5044, 0.5858], ["Si", 0.6664, 0.8336, 0.5856], ["Si", 0.5057, 0.008, 0.5899], ["Si", 0.6698, 0.3372, 0.5871], ["Si", 0.8288, 0.6645, 0.5859], ["Si", 0.834, 0.1657, 0.5864], ["C", 0.1639, 0.669, 0.5729], ["C", 0.3352, 0.0017, 0.5751], ["C", 0.1673, 0.1696, 0.5732], ["C", 0.3324, 0.5029, 0.5721], ["C", 0.499, 0.8365, 0.5748], ["C", 0.5013, 0.3359, 0.5741], ["C", 0.6661, 0.6684, 0.572], ["C", 0.8339, 0.001, 0.5728], ["C", 0.669, 0.1699, 0.5736], ["C", 0.8321, 0.5015, 0.5722], ["C", 0.9994, 0.8368, 0.5749], ["C", 0.9999, 0.3347, 0.574], ["Si", 0.1662, 0.6673, 0.5328], ["Si", 0.334, 0.0, 0.5339], ["Si", 0.1668, 0.167, 0.5329], ["Si", 0.333, 0.5004, 0.5324], ["Si", 0.4995, 0.8342, 0.5335], ["Si", 0.5002, 0.3335, 0.5333], ["Si", 0.6665, 0.6668, 0.5323], ["Si", 0.8337, 0.0002, 0.5326], ["Si", 0.6667, 0.167, 0.5332], ["Si", 0.8329, 0.5, 0.5324], ["Si", 0.0002, 0.8342, 0.5334], ["Si", 0.9999, 0.3335, 0.5331], ["C", 0.1667, 0.5, 0.5194], ["C", 0.3333, 0.8333, 0.5194], ["C", 0.1667, 1.0, 0.5194], ["C", 0.3333, 0.3333, 0.5194], ["C", 0.5, 0.6667, 0.5194], ["C", 0.5, 0.1667, 0.5194], ["C", 0.6667, 0.5, 0.5194], ["C", 0.8333, 0.8333, 0.5194], ["C", 0.6667, 1.0, 0.5194], ["C", 0.8333, 0.3333, 0.5194], ["C", 0.0, 0.6667, 0.5194], ["C", 0.0, 0.1667, 0.5194], ["Si", 0.1667, 0.5, 0.4789], ["Si", 0.3333, 0.8333, 0.4789], ["Si", 0.1667, 1.0, 0.4789], ["Si", 0.3333, 0.3333, 0.4789], ["Si", 0.5, 0.6667, 0.4789], ["Si", 0.5, 0.1667, 0.4789], ["Si", 0.6667, 0.5, 0.4789], ["Si", 0.8333, 0.8333, 0.4789], ["Si", 0.6667, 1.0, 0.4789], ["Si", 0.8333, 0.3333, 0.4789], ["Si", 0.0, 0.6667, 0.4789], ["Si", 0.0, 0.1667, 0.4789], ["C", 0.1667, 0.6667, 0.4654], ["C", 0.3333, 0.0, 0.4654], ["C", 0.1667, 0.1667, 0.4654], ["C", 0.3333, 0.5, 0.4654], ["C", 0.5, 0.8333, 0.4654], ["C", 0.5, 0.3333, 0.4654], ["C", 0.6667, 0.6667, 0.4654], ["C", 0.8333, 0.0, 0.4654], ["C", 0.6667, 0.1667, 0.4654], ["C", 0.8333, 0.5, 0.4654], ["C", 0.0, 0.8333, 0.4654], ["C", 0.0, 0.3333, 0.4654], ["Si", 0.1667, 0.6667, 0.425], ["Si", 0.3333, 0.0, 0.425], ["Si", 0.1667, 0.1667, 0.425], ["Si", 0.3333, 0.5, 0.425], ["Si", 0.5, 0.8333, 0.425], ["Si", 0.5, 0.3333, 0.425], ["Si", 0.6667, 0.6667, 0.425], ["Si", 0.8333, 0.0, 0.425], ["Si", 0.6667, 0.1667, 0.425], ["Si", 0.8333, 0.5, 0.425], ["Si", 0.0, 0.8333, 0.425], ["Si", 0.0, 0.3333, 0.425], ["C", 1.0, 0.5, 0.4116], ["C", 0.1667, 0.8333, 0.4116], ["C", 0.0, 0.0, 0.4116], ["C", 0.1667, 0.3333, 0.4116], ["C", 0.3333, 0.6667, 0.4116], ["C", 0.3333, 0.1667, 0.4116], ["C", 0.5, 0.5, 0.4116], ["C", 0.6667, 0.8333, 0.4116], ["C", 0.5, 1.0, 0.4116], ["C", 0.6667, 0.3333, 0.4116], ["C", 0.8333, 0.6667, 0.4116], ["C", 0.8333, 0.1667, 0.4116], ["Si", 1.0, 0.5, 0.3711], ["Si", 0.1667, 0.8333, 0.3711], ["Si", 0.0, 0.0, 0.3711], ["Si", 0.1667, 0.3333, 0.3711], ["Si", 0.3333, 0.6667, 0.3711], ["Si", 0.3333, 0.1667, 0.3711], ["Si", 0.5, 0.5, 0.3711], ["Si", 0.6667, 0.8333, 0.3711], ["Si", 0.5, 1.0, 0.3711], ["Si", 0.6667, 0.3333, 0.3711], ["Si", 0.8333, 0.6667, 0.3711], ["Si", 0.8333, 0.1667, 0.3711], ["C", 0.1667, 0.6667, 0.3576], ["C", 0.3333, 0.0, 0.3576], ["C", 0.1667, 0.1667, 0.3576], ["C", 0.3333, 0.5, 0.3576], ["C", 0.5, 0.8333, 0.3576], ["C", 0.5, 0.3333, 0.3576], ["C", 0.6667, 0.6667, 0.3576], ["C", 0.8333, 0.0, 0.3576], ["C", 0.6667, 0.1667, 0.3576], ["C", 0.8333, 0.5, 0.3576], ["C", 0.0, 0.8333, 0.3576], ["C", 0.0, 0.3333, 0.3576], ["H", 0.1667, 0.6667, 0.3347], ["H", 0.3333, 0.0, 0.3347], ["H", 0.1667, 0.1667, 0.3347], ["H", 0.3333, 0.5, 0.3347], ["H", 0.5, 0.8333, 0.3347], ["H", 0.5, 0.3333, 0.3347], ["H", 0.6667, 0.6667, 0.3347], ["H", 0.8333, 0.0, 0.3347], ["H", 0.6667, 0.1667, 0.3347], ["H", 0.8333, 0.5, 0.3347], ["H", 0.0, 0.8333, 0.3347], ["H", 0.0, 0.3333, 0.3347], ["Si", 0.9967, 0.5017, 0.9981], ["Si", 0.1722, 0.8352, 0.9976], ["Si", 0.997, 0.0026, 0.9996], ["Si", 0.168, 0.3369, 0.0007], ["Si", 0.3329, 0.6695, 0.0016], ["Si", 0.3303, 0.166, 0.999], ["Si", 0.5004, 0.5021, 0.9989], ["Si", 0.6673, 0.8317, 0.0002], ["Si", 0.5015, 0.0012, 0.0016], ["Si", 0.6671, 0.3355, 0.0008], ["Si", 0.8313, 0.662, 0.9981], ["Si", 0.831, 0.1655, 0.0008], ["C", 0.1649, 0.6671, 0.0131], ["C", 0.3338, 0.0018, 0.0133], ["C", 0.1644, 0.1678, 0.0134], ["C", 0.3335, 0.5023, 0.0136], ["C", 0.5006, 0.8335, 0.0142], ["C", 0.4977, 0.3337, 0.0126], ["C", 0.6667, 0.6656, 0.0132], ["C", 0.8327, 0.0003, 0.0141], ["C", 0.6671, 0.1679, 0.0142], ["C", 0.8332, 0.5, 0.0141], ["C", 0.0017, 0.8354, 0.0106], ["C", 0.9993, 0.3345, 0.0123], ["Si", 0.1658, 0.6668, 0.0535], ["Si", 0.333, 0.0003, 0.0536], ["Si", 0.1661, 0.1666, 0.0538], ["Si", 0.3335, 0.5004, 0.054], ["Si", 0.5001, 0.8331, 0.0543], ["Si", 0.4996, 0.3336, 0.0534], ["Si", 0.6668, 0.666, 0.0535], ["Si", 0.8335, 0.9999, 0.0541], ["Si", 0.6668, 0.1671, 0.0543], ["Si", 0.8336, 0.5004, 0.0538], ["Si", 0.0005, 0.8336, 0.0526], ["Si", 0.9998, 0.3338, 0.0535], ["C", 0.1667, 0.5, 0.0673], ["C", 0.3333, 0.8333, 0.0673], ["C", 0.1667, 1.0, 0.0673], ["C", 0.3333, 0.3333, 0.0673], ["C", 0.5, 0.6667, 0.0673], ["C", 0.5, 0.1667, 0.0673], ["C", 0.6667, 0.5, 0.0673], ["C", 0.8333, 0.8333, 0.0673], ["C", 0.6667, 1.0, 0.0673], ["C", 0.8333, 0.3333, 0.0673], ["C", 0.0, 0.6667, 0.0673], ["C", 0.0, 0.1667, 0.0673], ["Si", 0.1667, 0.5, 0.1078], ["Si", 0.3333, 0.8333, 0.1078], ["Si", 0.1667, 1.0, 0.1078], ["Si", 0.3333, 0.3333, 0.1078], ["Si", 0.5, 0.6667, 0.1078], ["Si", 0.5, 0.1667, 0.1078], ["Si", 0.6667, 0.5, 0.1078], ["Si", 0.8333, 0.8333, 0.1078], ["Si", 0.6667, 1.0, 0.1078], ["Si", 0.8333, 0.3333, 0.1078], ["Si", 0.0, 0.6667, 0.1078], ["Si", 0.0, 0.1667, 0.1078], ["C", 0.1667, 0.6667, 0.1213], ["C", 0.3333, 0.0, 0.1213], ["C", 0.1667, 0.1667, 0.1213], ["C", 0.3333, 0.5, 0.1213], ["C", 0.5, 0.8333, 0.1213], ["C", 0.5, 0.3333, 0.1213], ["C", 0.6667, 0.6667, 0.1213], ["C", 0.8333, 0.0, 0.1213], ["C", 0.6667, 0.1667, 0.1213], ["C", 0.8333, 0.5, 0.1213], ["C", 0.0, 0.8333, 0.1213], ["C", 0.0, 0.3333, 0.1213], ["Si", 0.1667, 0.6667, 0.1617], ["Si", 0.3333, 0.0, 0.1617], ["Si", 0.1667, 0.1667, 0.1617], ["Si", 0.3333, 0.5, 0.1617], ["Si", 0.5, 0.8333, 0.1617], ["Si", 0.5, 0.3333, 0.1617], ["Si", 0.6667, 0.6667, 0.1617], ["Si", 0.8333, 0.0, 0.1617], ["Si", 0.6667, 0.1667, 0.1617], ["Si", 0.8333, 0.5, 0.1617], ["Si", 0.0, 0.8333, 0.1617], ["Si", 0.0, 0.3333, 0.1617], ["C", 1.0, 0.5, 0.1751], ["C", 0.1667, 0.8333, 0.1751], ["C", 0.0, 0.0, 0.1751], ["C", 0.1667, 0.3333, 0.1751], ["C", 0.3333, 0.6667, 0.1751], ["C", 0.3333, 0.1667, 0.1751], ["C", 0.5, 0.5, 0.1751], ["C", 0.6667, 0.8333, 0.1751], ["C", 0.5, 1.0, 0.1751], ["C", 0.6667, 0.3333, 0.1751], ["C", 0.8333, 0.6667, 0.1751], ["C", 0.8333, 0.1667, 0.1751], ["Si", 1.0, 0.5, 0.2156], ["Si", 0.1667, 0.8333, 0.2156], ["Si", 0.0, 0.0, 0.2156], ["Si", 0.1667, 0.3333, 0.2156], ["Si", 0.3333, 0.6667, 0.2156], ["Si", 0.3333, 0.1667, 0.2156], ["Si", 0.5, 0.5, 0.2156], ["Si", 0.6667, 0.8333, 0.2156], ["Si", 0.5, 1.0, 0.2156], ["Si", 0.6667, 0.3333, 0.2156], ["Si", 0.8333, 0.6667, 0.2156], ["Si", 0.8333, 0.1667, 0.2156], ["C", 0.1667, 0.6667, 0.2291], ["C", 0.3333, 0.0, 0.2291], ["C", 0.1667, 0.1667, 0.2291], ["C", 0.3333, 0.5, 0.2291], ["C", 0.5, 0.8333, 0.2291], ["C", 0.5, 0.3333, 0.2291], ["C", 0.6667, 0.6667, 0.2291], ["C", 0.8333, 0.0, 0.2291], ["C", 0.6667, 0.1667, 0.2291], ["C", 0.8333, 0.5, 0.2291], ["C", 0.0, 0.8333, 0.2291], ["C", 0.0, 0.3333, 0.2291], ["H", 0.1667, 0.6667, 0.252], ["H", 0.3333, 0.0, 0.252], ["H", 0.1667, 0.1667, 0.252], ["H", 0.3333, 0.5, 0.252], ["H", 0.5, 0.8333, 0.252], ["H", 0.5, 0.3333, 0.252], ["H", 0.6667, 0.6667, 0.252], ["H", 0.8333, 0.0, 0.252], ["H", 0.6667, 0.1667, 0.252], ["H", 0.8333, 0.5, 0.252], ["H", 0.0, 0.8333, 0.252], ["H", 0.0, 0.3333, 0.252], ["Al", 0.5302, 0.4088, 0.8512], ["Al", 0.3598, 0.8477, 0.9481], ["O", 0.3876, 0.0845, 0.8194], ["O", 0.4978, 0.5294, 0.6201], ["O", 0.6177, 0.3688, 0.8801], ["O", 0.4939, 0.6334, 0.6651], ["O", 0.4486, 0.2409, 0.7678], ["O", 0.1731, 0.1878, 0.7246], ["O", 0.7505, 0.9962, 0.9134], ["O", 0.7954, 0.3359, 0.9171], ["Al", 0.258, 0.3746, 0.8318], ["Al", 0.8108, 0.9907, 0.9468], ["O", 0.6812, 0.6012, 0.8582], ["Ga", 0.8597, 0.522, 0.94], ["O", 0.8744, 0.0511, 0.7895], ["O", 0.1238, 0.9037, 0.7263], ["Ga", 0.7294, 0.0049, 0.711], ["O", 0.1844, 0.3421, 0.9646], ["O", 0.6917, 0.343, 0.6223], ["O", 0.8985, 0.4997, 0.8537], ["O", 0.7448, 0.0387, 0.6718], ["Al", 0.3225, 0.5173, 0.6457], ["O", 0.3484, 0.3498, 0.8633], ["O", 0.556, 0.0944, 0.9158], ["O", 0.2315, 0.6669, 0.8637], ["O", 0.2949, 0.7488, 0.7168], ["O", 0.9673, 0.5071, 0.7174], ["Ga", 0.6793, 0.6137, 0.7416], ["O", 0.3445, 0.9377, 0.7666], ["O", 0.6818, 0.8322, 0.6208], ["O", 0.6792, 0.5393, 0.667], ["Al", 0.3204, 0.0703, 0.7855], ["O", 0.2787, 0.3501, 0.6686], ["O", 0.4318, 0.7143, 0.7683], ["O", 0.5669, 0.9086, 0.7333], ["O", 0.9902, 0.5004, 0.9636], ["O", 0.4083, 0.8237, 0.9136], ["Al", 0.589, 0.9588, 0.8967], ["O", 0.0565, 0.3305, 0.7024], ["O", 0.9857, 0.5093, 0.6211], ["Ga", 0.8888, 0.5393, 0.7512], ["Ga", 0.6827, 0.1891, 0.9455], ["O", 0.3188, 0.528, 0.909], ["O", 0.1547, 0.8177, 0.6236], ["O", 0.1426, 0.0277, 0.6712], ["O", 0.5911, 0.7416, 0.8178], ["Ga", 0.3428, 0.5203, 0.9479], ["O", 0.5734, 0.983, 0.8003], ["O", 0.8717, 0.7163, 0.7515], ["Al", 0.0786, 0.5165, 0.8519], ["O", 0.1933, 0.5662, 0.6664], ["O", 0.0347, 0.3291, 0.7681], ["O", 0.531, 0.0325, 0.6245], ["Al", 0.7902, 0.5401, 0.8781], ["O", 0.9893, 0.6613, 0.6632], ["O", 0.0961, 0.6352, 0.7653], ["Ga", 0.159, 0.5581, 0.7047], ["O", 0.6178, 0.0951, 0.8653], ["Ga", 0.9969, 0.2073, 0.7355], ["Al", 0.6539, 0.2362, 0.8918], ["Al", 0.9519, 0.2432, 0.8021], ["O", 0.9907, 0.0307, 0.9631], ["O", 0.7885, 0.2245, 0.8172], ["Al", 0.8109, 0.503, 0.6481], ["O", 0.5517, 0.7898, 0.8744], ["O", 0.0214, 0.4542, 0.8138], ["O", 0.4878, 0.5057, 0.9642], ["Al", 0.1386, 0.5121, 0.783], ["Ga", 0.7109, 0.9385, 0.8105], ["O", 0.1873, 0.3472, 0.6214], ["Ga", 0.572, 0.1235, 0.8279], ["Ga", 0.2184, 0.3452, 0.8904], ["O", 0.5686, 0.5521, 0.7731], ["O", 0.8375, 0.9179, 0.8383], ["Ga", 0.5777, 0.3978, 0.791], ["O", 0.2763, 0.5109, 0.8042], ["O", 0.8052, 0.1925, 0.7252], ["Al", 0.552, 0.5481, 0.6893], ["Al", 0.4911, 0.9047, 0.7678], ["O", 0.8145, 0.1471, 0.9651], ["O", 0.3026, 0.1574, 0.9646], ["Ga", 0.1964, 0.1894, 0.6437], ["Al", 0.2239, 0.068, 0.7061], ["Al", 0.66, 0.6681, 0.6417], ["O", 0.8256, 0.6431, 0.9643], ["O", 0.791, 0.4674, 0.7859], ["Al", 0.4643, 0.6021, 0.7951], ["O", 0.6721, 0.3306, 0.966], ["O", 0.2996, 0.6473, 0.621], ["Al", 0.8183, 0.9794, 0.643], ["O", 0.8909, 0.0012, 0.7317], ["O", 0.627, 0.3408, 0.8265], ["Ga", 0.004, 0.0198, 0.8129], ["O", 0.1323, 0.3863, 0.8597], ["O", 0.4478, 0.4023, 0.7123], ["O", 0.6822, 0.8426, 0.9659], ["O", 0.6883, 0.4429, 0.7334], ["Al", 0.6703, 0.7575, 0.8527], ["O", 0.4055, 0.1312, 0.7114], ["O", 0.297, 0.5219, 0.7233], ["O", 0.8281, 0.1428, 0.622], ["Al", 0.4423, 0.7071, 0.7288], ["Al", 0.5023, 0.2907, 0.7301], ["Ga", 0.0069, 0.8411, 0.6562], ["Al", 0.1331, 0.6503, 0.641], ["Al", 0.3628, 0.6888, 0.8875], ["O", 0.7949, 0.3369, 0.6689], ["Al", 0.1642, 0.1735, 0.9485], ["O", 0.1452, 0.1954, 0.9133], ["O", 0.0997, 0.2175, 0.818], ["O", 0.1125, 0.9917, 0.7839], ["Ga", 0.9866, 0.9158, 0.7489], ["Ga", 0.6944, 0.1785, 0.6431], ["O", 0.6021, 0.689, 0.717], ["Al", 0.8259, 0.4087, 0.8195], ["O", 0.8813, 0.6256, 0.9077], ["O", 0.8306, 0.8342, 0.661], ["O", 0.8038, 0.6429, 0.6208], ["O", 0.4508, 0.4361, 0.8175], ["Al", 0.2591, 0.3569, 0.7062], ["O", 0.205, 0.838, 0.9634], ["O", 0.0014, 0.0279, 0.6234], ["O", 0.3258, 0.1696, 0.6221], ["Al", 0.8851, 0.3338, 0.7], ["O", 0.5069, 0.9965, 0.9665], ["O", 0.3401, 0.6779, 0.9653], ["Ga", 0.205, 0.8028, 0.7427]]}, "structure_after_r2scan": {"lattice_angstrom": [[9.228, 5.328, 0.0], [-9.228, 5.328, 0.0], [0.0, 0.0, 46.71]], "sites_fractional": [["Si", 0.9958, 0.499, 0.5861], ["Si", 0.1655, 0.8325, 0.5882], ["Si", 0.0016, 0.0055, 0.5869], ["Si", 0.1703, 0.3362, 0.5864], ["Si", 0.3288, 0.6646, 0.5862], ["Si", 0.3338, 0.167, 0.5874], ["Si", 0.4983, 0.5026, 0.5858], ["Si", 0.6666, 0.8312, 0.5857], ["Si", 0.5047, 0.0053, 0.5896], ["Si", 0.6696, 0.3353, 0.5867], ["Si", 0.8289, 0.6622, 0.5857], ["Si", 0.8335, 0.163, 0.5865], ["C", 0.164, 0.667, 0.5731], ["C", 0.3343, 0.9991, 0.575], ["C", 0.1676, 0.1679, 0.5732], ["C", 0.3326, 0.5014, 0.5722], ["C", 0.4992, 0.8344, 0.575], ["C", 0.5011, 0.3344, 0.5742], ["C", 0.6661, 0.6665, 0.5721], ["C", 0.8335, 0.9988, 0.5729], ["C", 0.6687, 0.1678, 0.5736], ["C", 0.8325, 0.4997, 0.5721], ["C", 0.9992, 0.8348, 0.5751], ["C", 0.9999, 0.3325, 0.5742], ["Si", 0.1661, 0.667, 0.5329], ["Si", 0.3337, 0.9994, 0.5337], ["Si", 0.1668, 0.1668, 0.5329], ["Si", 0.333, 0.5001, 0.5324], ["Si", 0.4996, 0.8338, 0.5335], ["Si", 0.5003, 0.3334, 0.5332], ["Si", 0.6664, 0.6665, 0.5323], ["Si", 0.8335, 0.9998, 0.5326], ["Si", 0.6668, 0.1667, 0.5331], ["Si", 0.8329, 0.4997, 0.5323], ["Si", 0.0001, 0.8339, 0.5334], ["Si", 0.9998, 0.3331, 0.5331], ["C", 0.1667, 0.5, 0.5194], ["C", 0.3333, 0.8333, 0.5194], ["C", 0.1667, 1.0, 0.5194], ["C", 0.3333, 0.3333, 0.5194], ["C", 0.5, 0.6667, 0.5194], ["C", 0.5, 0.1667, 0.5194], ["C", 0.6667, 0.5, 0.5194], ["C", 0.8333, 0.8333, 0.5194], ["C", 0.6667, 1.0, 0.5194], ["C", 0.8333, 0.3333, 0.5194], ["C", 0.0, 0.6667, 0.5194], ["C", 0.0, 0.1667, 0.5194], ["Si", 0.1667, 0.5, 0.4789], ["Si", 0.3333, 0.8333, 0.4789], ["Si", 0.1667, 1.0, 0.4789], ["Si", 0.3333, 0.3333, 0.4789], ["Si", 0.5, 0.6667, 0.4789], ["Si", 0.5, 0.1667, 0.4789], ["Si", 0.6667, 0.5, 0.4789], ["Si", 0.8333, 0.8333, 0.4789], ["Si", 0.6667, 1.0, 0.4789], ["Si", 0.8333, 0.3333, 0.4789], ["Si", 0.0, 0.6667, 0.4789], ["Si", 0.0, 0.1667, 0.4789], ["C", 0.1667, 0.6667, 0.4654], ["C", 0.3333, 0.0, 0.4654], ["C", 0.1667, 0.1667, 0.4654], ["C", 0.3333, 0.5, 0.4654], ["C", 0.5, 0.8333, 0.4654], ["C", 0.5, 0.3333, 0.4654], ["C", 0.6667, 0.6667, 0.4654], ["C", 0.8333, 0.0, 0.4654], ["C", 0.6667, 0.1667, 0.4654], ["C", 0.8333, 0.5, 0.4654], ["C", 0.0, 0.8333, 0.4654], ["C", 0.0, 0.3333, 0.4654], ["Si", 0.1667, 0.6667, 0.425], ["Si", 0.3333, 0.0, 0.425], ["Si", 0.1667, 0.1667, 0.425], ["Si", 0.3333, 0.5, 0.425], ["Si", 0.5, 0.8333, 0.425], ["Si", 0.5, 0.3333, 0.425], ["Si", 0.6667, 0.6667, 0.425], ["Si", 0.8333, 0.0, 0.425], ["Si", 0.6667, 0.1667, 0.425], ["Si", 0.8333, 0.5, 0.425], ["Si", 0.0, 0.8333, 0.425], ["Si", 0.0, 0.3333, 0.425], ["C", 1.0, 0.5, 0.4116], ["C", 0.1667, 0.8333, 0.4116], ["C", 0.0, 0.0, 0.4116], ["C", 0.1667, 0.3333, 0.4116], ["C", 0.3333, 0.6667, 0.4116], ["C", 0.3333, 0.1667, 0.4116], ["C", 0.5, 0.5, 0.4116], ["C", 0.6667, 0.8333, 0.4116], ["C", 0.5, 1.0, 0.4116], ["C", 0.6667, 0.3333, 0.4116], ["C", 0.8333, 0.6667, 0.4116], ["C", 0.8333, 0.1667, 0.4116], ["Si", 1.0, 0.5, 0.3711], ["Si", 0.1667, 0.8333, 0.3711], ["Si", 0.0, 0.0, 0.3711], ["Si", 0.1667, 0.3333, 0.3711], ["Si", 0.3333, 0.6667, 0.3711], ["Si", 0.3333, 0.1667, 0.3711], ["Si", 0.5, 0.5, 0.3711], ["Si", 0.6667, 0.8333, 0.3711], ["Si", 0.5, 1.0, 0.3711], ["Si", 0.6667, 0.3333, 0.3711], ["Si", 0.8333, 0.6667, 0.3711], ["Si", 0.8333, 0.1667, 0.3711], ["C", 0.1667, 0.6667, 0.3576], ["C", 0.3333, 0.0, 0.3576], ["C", 0.1667, 0.1667, 0.3576], ["C", 0.3333, 0.5, 0.3576], ["C", 0.5, 0.8333, 0.3576], ["C", 0.5, 0.3333, 0.3576], ["C", 0.6667, 0.6667, 0.3576], ["C", 0.8333, 0.0, 0.3576], ["C", 0.6667, 0.1667, 0.3576], ["C", 0.8333, 0.5, 0.3576], ["C", 0.0, 0.8333, 0.3576], ["C", 0.0, 0.3333, 0.3576], ["H", 0.1667, 0.6667, 0.3347], ["H", 0.3333, 0.0, 0.3347], ["H", 0.1667, 0.1667, 0.3347], ["H", 0.3333, 0.5, 0.3347], ["H", 0.5, 0.8333, 0.3347], ["H", 0.5, 0.3333, 0.3347], ["H", 0.6667, 0.6667, 0.3347], ["H", 0.8333, 0.0, 0.3347], ["H", 0.6667, 0.1667, 0.3347], ["H", 0.8333, 0.5, 0.3347], ["H", 0.0, 0.8333, 0.3347], ["H", 0.0, 0.3333, 0.3347], ["Si", 0.9974, 0.4997, 0.9985], ["Si", 0.1729, 0.8334, 0.9975], ["Si", 0.9972, 0.0005, 1.0], ["Si", 0.1677, 0.3347, 0.0009], ["Si", 0.3329, 0.6673, 0.0017], ["Si", 0.3309, 0.1644, 0.9992], ["Si", 0.5013, 0.5005, 0.9991], ["Si", 0.6674, 0.8301, 0.0003], ["Si", 0.5011, 0.9995, 0.0017], ["Si", 0.6675, 0.3342, 0.0006], ["Si", 0.8316, 0.6605, 0.998], ["Si", 0.8311, 0.1636, 0.001], ["C", 0.1652, 0.6654, 0.0131], ["C", 0.3339, 0.0004, 0.0133], ["C", 0.1648, 0.1662, 0.0134], ["C", 0.3337, 0.5005, 0.0135], ["C", 0.5006, 0.832, 0.014], ["C", 0.4986, 0.3323, 0.0125], ["C", 0.6674, 0.6645, 0.0131], ["C", 0.8328, 0.9988, 0.0141], ["C", 0.667, 0.1665, 0.014], ["C", 0.8334, 0.4986, 0.014], ["C", 0.0019, 0.8335, 0.0104], ["C", 0.9994, 0.3325, 0.0124], ["Si", 0.1658, 0.6665, 0.0535], ["Si", 0.333, 1.0, 0.0536], ["Si", 0.166, 0.1663, 0.0539], ["Si", 0.3335, 0.5002, 0.054], ["Si", 0.5001, 0.8328, 0.0542], ["Si", 0.4998, 0.3333, 0.0534], ["Si", 0.6668, 0.6658, 0.0535], ["Si", 0.8334, 0.9997, 0.0542], ["Si", 0.6667, 0.1668, 0.0542], ["Si", 0.8334, 0.5, 0.0537], ["Si", 0.0006, 0.8332, 0.0526], ["Si", 0.9997, 0.3333, 0.0535], ["C", 0.1667, 0.5, 0.0673], ["C", 0.3333, 0.8333, 0.0673], ["C", 0.1667, 1.0, 0.0673], ["C", 0.3333, 0.3333, 0.0673], ["C", 0.5, 0.6667, 0.0673], ["C", 0.5, 0.1667, 0.0673], ["C", 0.6667, 0.5, 0.0673], ["C", 0.8333, 0.8333, 0.0673], ["C", 0.6667, 1.0, 0.0673], ["C", 0.8333, 0.3333, 0.0673], ["C", 0.0, 0.6667, 0.0673], ["C", 0.0, 0.1667, 0.0673], ["Si", 0.1667, 0.5, 0.1078], ["Si", 0.3333, 0.8333, 0.1078], ["Si", 0.1667, 1.0, 0.1078], ["Si", 0.3333, 0.3333, 0.1078], ["Si", 0.5, 0.6667, 0.1078], ["Si", 0.5, 0.1667, 0.1078], ["Si", 0.6667, 0.5, 0.1078], ["Si", 0.8333, 0.8333, 0.1078], ["Si", 0.6667, 1.0, 0.1078], ["Si", 0.8333, 0.3333, 0.1078], ["Si", 0.0, 0.6667, 0.1078], ["Si", 0.0, 0.1667, 0.1078], ["C", 0.1667, 0.6667, 0.1213], ["C", 0.3333, 0.0, 0.1213], ["C", 0.1667, 0.1667, 0.1213], ["C", 0.3333, 0.5, 0.1213], ["C", 0.5, 0.8333, 0.1213], ["C", 0.5, 0.3333, 0.1213], ["C", 0.6667, 0.6667, 0.1213], ["C", 0.8333, 0.0, 0.1213], ["C", 0.6667, 0.1667, 0.1213], ["C", 0.8333, 0.5, 0.1213], ["C", 0.0, 0.8333, 0.1213], ["C", 0.0, 0.3333, 0.1213], ["Si", 0.1667, 0.6667, 0.1617], ["Si", 0.3333, 0.0, 0.1617], ["Si", 0.1667, 0.1667, 0.1617], ["Si", 0.3333, 0.5, 0.1617], ["Si", 0.5, 0.8333, 0.1617], ["Si", 0.5, 0.3333, 0.1617], ["Si", 0.6667, 0.6667, 0.1617], ["Si", 0.8333, 0.0, 0.1617], ["Si", 0.6667, 0.1667, 0.1617], ["Si", 0.8333, 0.5, 0.1617], ["Si", 0.0, 0.8333, 0.1617], ["Si", 0.0, 0.3333, 0.1617], ["C", 1.0, 0.5, 0.1751], ["C", 0.1667, 0.8333, 0.1751], ["C", 0.0, 0.0, 0.1751], ["C", 0.1667, 0.3333, 0.1751], ["C", 0.3333, 0.6667, 0.1751], ["C", 0.3333, 0.1667, 0.1751], ["C", 0.5, 0.5, 0.1751], ["C", 0.6667, 0.8333, 0.1751], ["C", 0.5, 1.0, 0.1751], ["C", 0.6667, 0.3333, 0.1751], ["C", 0.8333, 0.6667, 0.1751], ["C", 0.8333, 0.1667, 0.1751], ["Si", 1.0, 0.5, 0.2156], ["Si", 0.1667, 0.8333, 0.2156], ["Si", 0.0, 0.0, 0.2156], ["Si", 0.1667, 0.3333, 0.2156], ["Si", 0.3333, 0.6667, 0.2156], ["Si", 0.3333, 0.1667, 0.2156], ["Si", 0.5, 0.5, 0.2156], ["Si", 0.6667, 0.8333, 0.2156], ["Si", 0.5, 1.0, 0.2156], ["Si", 0.6667, 0.3333, 0.2156], ["Si", 0.8333, 0.6667, 0.2156], ["Si", 0.8333, 0.1667, 0.2156], ["C", 0.1667, 0.6667, 0.2291], ["C", 0.3333, 0.0, 0.2291], ["C", 0.1667, 0.1667, 0.2291], ["C", 0.3333, 0.5, 0.2291], ["C", 0.5, 0.8333, 0.2291], ["C", 0.5, 0.3333, 0.2291], ["C", 0.6667, 0.6667, 0.2291], ["C", 0.8333, 0.0, 0.2291], ["C", 0.6667, 0.1667, 0.2291], ["C", 0.8333, 0.5, 0.2291], ["C", 0.0, 0.8333, 0.2291], ["C", 0.0, 0.3333, 0.2291], ["H", 0.1667, 0.6667, 0.252], ["H", 0.3333, 0.0, 0.252], ["H", 0.1667, 0.1667, 0.252], ["H", 0.3333, 0.5, 0.252], ["H", 0.5, 0.8333, 0.252], ["H", 0.5, 0.3333, 0.252], ["H", 0.6667, 0.6667, 0.252], ["H", 0.8333, 0.0, 0.252], ["H", 0.6667, 0.1667, 0.252], ["H", 0.8333, 0.5, 0.252], ["H", 0.0, 0.8333, 0.252], ["H", 0.0, 0.3333, 0.252], ["Al", 0.5378, 0.3961, 0.8509], ["Al", 0.3607, 0.8421, 0.9482], ["O", 0.3962, 0.0696, 0.8187], ["O", 0.4972, 0.5274, 0.6203], ["O", 0.6242, 0.3551, 0.8795], ["O", 0.4972, 0.6263, 0.6657], ["O", 0.454, 0.225, 0.7672], ["O", 0.1784, 0.1725, 0.7241], ["O", 0.755, 0.9878, 0.9134], ["O", 0.7968, 0.3244, 0.9174], ["Al", 0.2639, 0.3597, 0.8318], ["Al", 0.8127, 0.9871, 0.9474], ["O", 0.6887, 0.5884, 0.8579], ["Ga", 0.8586, 0.5139, 0.9411], ["O", 0.8802, 0.0345, 0.7892], ["O", 0.1318, 0.8902, 0.7261], ["Ga", 0.7349, 0.9883, 0.7111], ["O", 0.1843, 0.3384, 0.9645], ["O", 0.6925, 0.3399, 0.622], ["O", 0.9048, 0.4853, 0.8534], ["O", 0.7552, 0.0285, 0.6728], ["Al", 0.3282, 0.5113, 0.6447], ["O", 0.3574, 0.3411, 0.8633], ["O", 0.5576, 0.0836, 0.9153], ["O", 0.2364, 0.6548, 0.8635], ["O", 0.3011, 0.7334, 0.7165], ["O", 0.9712, 0.4872, 0.7169], ["Ga", 0.6857, 0.5967, 0.7411], ["O", 0.3493, 0.9197, 0.7666], ["O", 0.6842, 0.8279, 0.621], ["O", 0.6818, 0.5302, 0.6664], ["Al", 0.3265, 0.0538, 0.7851], ["O", 0.2874, 0.3435, 0.668], ["O", 0.4381, 0.6966, 0.768], ["O", 0.5727, 0.8917, 0.7333], ["O", 0.9927, 0.4972, 0.9639], ["O", 0.4114, 0.8144, 0.9136], ["Al", 0.5926, 0.9476, 0.8972], ["O", 0.0606, 0.3128, 0.7016], ["O", 0.9846, 0.5047, 0.6212], ["Ga", 0.8942, 0.5216, 0.7505], ["Ga", 0.6779, 0.1806, 0.9461], ["O", 0.3234, 0.5196, 0.9092], ["O", 0.1508, 0.8114, 0.6239], ["O", 0.1469, 0.0176, 0.6706], ["O", 0.5945, 0.7246, 0.8182], ["Ga", 0.3429, 0.5151, 0.9485], ["O", 0.5812, 0.9671, 0.7998], ["O", 0.8788, 0.6995, 0.7509], ["Al", 0.0852, 0.503, 0.8517], ["O", 0.1942, 0.554, 0.6659], ["O", 0.0422, 0.3127, 0.7679], ["O", 0.5279, 0.0277, 0.6244], ["Al", 0.7963, 0.5257, 0.8783], ["O", 0.9922, 0.6523, 0.6636], ["O", 0.1028, 0.6187, 0.7648], ["Ga", 0.1634, 0.5431, 0.7042], ["O", 0.6246, 0.0825, 0.8651], ["Ga", 0.0018, 0.1914, 0.7351], ["Al", 0.6608, 0.2238, 0.8917], ["Al", 0.9582, 0.2271, 0.8018], ["O", 0.9916, 0.0282, 0.9633], ["O", 0.7962, 0.2095, 0.8169], ["Al", 0.8164, 0.4975, 0.6474], ["O", 0.5569, 0.778, 0.8746], ["O", 0.0285, 0.4398, 0.8136], ["O", 0.4893, 0.5028, 0.9643], ["Al", 0.1448, 0.496, 0.7828], ["Ga", 0.7164, 0.9192, 0.81], ["O", 0.1902, 0.344, 0.6215], ["Ga", 0.5795, 0.1078, 0.8277], ["Ga", 0.2278, 0.3373, 0.8905], ["O", 0.5803, 0.5398, 0.7734], ["O", 0.8441, 0.9012, 0.8378], ["Ga", 0.5844, 0.3813, 0.7906], ["O", 0.2826, 0.4945, 0.804], ["O", 0.8115, 0.1771, 0.7252], ["Al", 0.5508, 0.5315, 0.6884], ["Al", 0.4956, 0.8864, 0.7677], ["O", 0.8133, 0.1423, 0.9651], ["O", 0.3045, 0.155, 0.9648], ["Ga", 0.1972, 0.1827, 0.6432], ["Al", 0.2297, 0.0531, 0.7051], ["Al", 0.6646, 0.6639, 0.6417], ["O", 0.8258, 0.6396, 0.9641], ["O", 0.7979, 0.449, 0.7852], ["Al", 0.4706, 0.5848, 0.7949], ["O", 0.6744, 0.3288, 0.9655], ["O", 0.3, 0.6438, 0.6211], ["Al", 0.8227, 0.974, 0.6429], ["O", 0.8966, 0.9844, 0.7321], ["O", 0.6346, 0.3271, 0.826], ["Ga", 0.0098, 0.0046, 0.8127], ["O", 0.1393, 0.3733, 0.8593], ["O", 0.4509, 0.3854, 0.7118], ["O", 0.6824, 0.8396, 0.9659], ["O", 0.6923, 0.4258, 0.733], ["Al", 0.676, 0.744, 0.8532], ["O", 0.4107, 0.1152, 0.711], ["O", 0.3014, 0.5061, 0.7225], ["O", 0.825, 0.1371, 0.6222], ["Al", 0.4481, 0.6905, 0.7284], ["Al", 0.5066, 0.2749, 0.7294], ["Ga", 0.0125, 0.8323, 0.6546], ["Al", 0.1352, 0.6419, 0.641], ["Al", 0.3674, 0.679, 0.8878], ["O", 0.797, 0.3259, 0.6685], ["Al", 0.1654, 0.1695, 0.949], ["O", 0.1513, 0.1876, 0.9133], ["O", 0.1055, 0.2016, 0.8178], ["O", 0.1179, 0.9747, 0.784], ["Ga", 0.9931, 0.8987, 0.7486], ["Ga", 0.6914, 0.1762, 0.6416], ["O", 0.6056, 0.6702, 0.7169], ["Al", 0.8327, 0.3932, 0.8191], ["O", 0.8862, 0.6126, 0.9078], ["O", 0.8371, 0.8269, 0.6602], ["O", 0.8049, 0.6375, 0.6206], ["O", 0.4561, 0.4187, 0.817], ["Al", 0.2618, 0.3411, 0.7055], ["O", 0.2073, 0.8351, 0.9633], ["O", 0.0031, 0.0275, 0.6232], ["O", 0.3271, 0.1646, 0.6219], ["Al", 0.8881, 0.3144, 0.6989], ["O", 0.5068, 0.9946, 0.9663], ["O", 0.3405, 0.6738, 0.9652], ["Ga", 0.2108, 0.7869, 0.7422]]}, "definitions": "The barrier for holes is the channel's valence edge less the insulator's, and that for electrons is the insulator's conduction edge less the channel's. By our own rule, the glass's valence edge passes over one filled level for every 20 anions, which in oxides usually puts it 0.2 to 0.7 eV under the highest, and with nitrogen can put it further. Its conduction edge passes over up to as many empty levels that are spread over fewer than ten atoms.", "run_times": ["r²SCAN and HSE06 on the channel's crystal (8 atoms): 8 s on 16 vCPUs (Intel Xeon).", "melt, quench and vibrations of the glass with PET-MAD, 6 runs (125 atoms): 2,132 to 4,314 s each on 4 vCPUs (AMD EPYC).", "r²SCAN relaxation of the glass in the DFT code, 6 runs (125 atoms): 94 to 353 s each on 16 vCPUs (AMD EPYC, Intel Xeon).", "levels of the glass in the DFT code, once with HSE06 and twice with dielectric-dependent PBE0, 6 runs (125 atoms): 272 to 484 s each on 16 vCPUs (AMD EPYC, Intel Xeon).", "melt and quench of the insulator on the channel with PET-MAD, 10 runs (295 atoms): 726 to 2,389 s each on 16 vCPUs (AMD EPYC, Intel Xeon).", "r²SCAN relaxation of the stack in the DFT code, 10 runs (391 atoms): 190 to 354 s each on 16 vCPUs (Intel Xeon)."]}